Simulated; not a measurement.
{"material": "amorphous Ga₂O₃ on Si", "family": "amorphous insulators on silicon, germanium and other cubic channels", "design": {"channel": "Si", "host": "Ga", "guest": null, "share": 0.4, "nitrogen": 0}, "what": "one periodic stack of amorphous Ga₂O₃ and Si(001), with two interfaces", "formula": "Ga54O97Si88", "method": "A stack is periodic, with two abrupt interfaces on Si(001), and has no native oxide, interlayer, hydrogen or fixed charge. The insulator has just enough extra anions to take the electrons of the faces' cut bonds. The insulator was melted and quenched between the faces by the learned potential PET-MAD, with every mass set to 25 u, under restraints that keep the channel whole, its back bonds free of anions, the anions apart and the film unpolarised. Then r²SCAN relaxed it for up to about eight steps at one k-point, with the channel's inner planes held, and lined up the two sides by the potentials at their atoms. The insulator's edges are medians over 6 cells of the glass alone, which PET-MAD quenched and r²SCAN relaxed. They are from PBE0 with 1/ε∞ of exact exchange, in one snapshot of PET-MAD's zero-point and 300 K vibrations. The channel's edges are HSE06's at r²SCAN's lattice, with the valence edge raised as spin–orbit coupling raises r²SCAN's. The code is our DFT code, but for the channel's lattice and spin–orbit shift and the glass's ε∞, which are VASP's.", "check_against_measurements": {"summary": "This method failed its check, against internal photoemission from one group on 12 channels and photoemission from seven groups on silicon. Between channels, a change in the insulator's conduction edge over the channel's valence edge was 0.68 eV off (root mean square), where 0.5 was allowed and predicting no change gives 0.70. A change of insulator was 0.69 eV off for electrons, against 0.64, and 0.87 for holes, against 0.92. Without silica, both were about twice as far off as predicting no change. Against internal photoemission, the conduction edges of insulators other than silica lay 0.5 eV too low on silicon, on average, and 0.5 eV too high on germanium. Barriers for holes were 0.7 eV too high on average, and Al₂O₃'s and HfO₂'s on silicon 0.9 to 2.3 eV too high. Nine of the alloy channels weren't compared, SiGe among them. The channel's gap, which the barrier for electrons subtracts, is unchecked, as are the density, the permittivity and the bonds.", "properties": {}}, "caveats": ["The potential feels no long-range field, and it sets where the ions near the interface end up, and so the interface's dipole. Melting eight pairs again in r²SCAN moved their mean barriers by up to 0.7 eV, and the standard errors leave that out.", "A stack has a gap if r²SCAN gives it over 0.3 eV at its one k-point. The others are averaged in, and the mean is unsound if they are the majority.", "By our own rule, a cell is partly crystallised if its cations' strongest Bragg peak is over half a perfect crystal's. Glassy ones have 0.15 to 0.4 of it, and some lie between.", "The hybrid's gaps of these glasses can miss those of real films by about 2 eV either way. Silica's is 9.9 eV against a measured 8.9 (Afanas'ev and Stesmans, 2000)."], "this_stack": {"electron_barrier_ev": null, "hole_barrier_ev": null, "r2scan_gap_at_one_k_point_ev": 0.03}, "mean_of_all_stacks": {"electron_barrier_ev": null, "hole_barrier_ev": null, "percent_with_a_gap": 0.0}, "partly_crystallised": false, "strongest_bragg_peak_of_the_cations": 0.221, "mean_atom_of_the_channel_faces": {"bonds_to_insulator_anions": 2.0, "bonds_to_insulator_cations": 0.0, "bonds_along_the_face": 0.0, "share_with_under_four_bonds": 0.0}, "largest_force_left_ev_angstrom": 0.117, "quench_ps": 14.7, "structure_from_learned_potential": {"lattice_angstrom": [[10.88, 0.0, 0.0], [0.0, 10.88, 0.0], [0.0, 0.0, 31.689]], "sites_fractional": [["Si", 0.0308, 0.0124, 0.4274], ["Si", 0.2308, 0.2248, 0.4317], ["Si", 0.9824, 0.4858, 0.428], ["Si", 0.2677, 0.7731, 0.4311], ["Si", 0.4686, 0.9886, 0.433], ["Si", 0.7845, 0.2732, 0.4327], ["Si", 0.5111, 0.5204, 0.433], ["Si", 0.7249, 0.7222, 0.4343], ["Si", 0.1264, 0.3724, 0.3881], ["Si", 0.3716, 0.1248, 0.3859], ["Si", 0.131, 0.8736, 0.3838], ["Si", 0.3762, 0.6279, 0.3882], ["Si", 0.6262, 0.3744, 0.3912], ["Si", 0.8804, 0.1249, 0.3885], ["Si", 0.6219, 0.8764, 0.3924], ["Si", 0.8674, 0.6241, 0.3868], ["Si", 0.0015, 0.2498, 0.3437], ["Si", 0.2523, 0.0005, 0.3417], ["Si", 0.9975, 0.7479, 0.3443], ["Si", 0.2504, 0.5006, 0.3453], ["Si", 0.5023, 0.2513, 0.3455], ["Si", 0.7486, 0.9996, 0.3467], ["Si", 0.5014, 0.7539, 0.345], ["Si", 0.7458, 0.4972, 0.344], ["Si", 0.125, 0.125, 0.3004], ["Si", 0.375, 0.375, 0.3004], ["Si", 0.125, 0.625, 0.3004], ["Si", 0.375, 0.875, 0.3004], ["Si", 0.625, 0.125, 0.3004], ["Si", 0.875, 0.375, 0.3004], ["Si", 0.625, 0.625, 0.3004], ["Si", 0.875, 0.875, 0.3004], ["Si", 0.0, 0.0, 0.2575], ["Si", 0.25, 0.25, 0.2575], ["Si", 0.0, 0.5, 0.2575], ["Si", 0.25, 0.75, 0.2575], ["Si", 0.5, 0.0, 0.2575], ["Si", 0.75, 0.25, 0.2575], ["Si", 0.5, 0.5, 0.2575], ["Si", 0.75, 0.75, 0.2575], ["Si", 0.125, 0.375, 0.2146], ["Si", 0.375, 0.125, 0.2146], ["Si", 0.125, 0.875, 0.2146], ["Si", 0.375, 0.625, 0.2146], ["Si", 0.625, 0.375, 0.2146], ["Si", 0.875, 0.125, 0.2146], ["Si", 0.625, 0.875, 0.2146], ["Si", 0.875, 0.625, 0.2146], ["Si", 0.0, 0.25, 0.1717], ["Si", 0.25, 0.0, 0.1717], ["Si", 0.0, 0.75, 0.1717], ["Si", 0.25, 0.5, 0.1717], ["Si", 0.5, 0.25, 0.1717], ["Si", 0.75, 0.0, 0.1717], ["Si", 0.5, 0.75, 0.1717], ["Si", 0.75, 0.5, 0.1717], ["Si", 0.125, 0.125, 0.1287], ["Si", 0.375, 0.375, 0.1287], ["Si", 0.125, 0.625, 0.1287], ["Si", 0.375, 0.875, 0.1287], ["Si", 0.625, 0.125, 0.1287], ["Si", 0.875, 0.375, 0.1287], ["Si", 0.625, 0.625, 0.1287], ["Si", 0.875, 0.875, 0.1287], ["Si", 0.0032, 0.9976, 0.0838], ["Si", 0.2495, 0.2503, 0.0846], ["Si", 0.0031, 0.498, 0.0834], ["Si", 0.2513, 0.7501, 0.0841], ["Si", 0.505, 0.9957, 0.0869], ["Si", 0.7536, 0.2467, 0.0867], ["Si", 0.5003, 0.5005, 0.0851], ["Si", 0.7536, 0.7477, 0.0839], ["Si", 0.1284, 0.3702, 0.0381], ["Si", 0.3816, 0.123, 0.0459], ["Si", 0.1306, 0.878, 0.0387], ["Si", 0.3797, 0.6251, 0.0405], ["Si", 0.6297, 0.3736, 0.0451], ["Si", 0.8777, 0.1242, 0.0419], ["Si", 0.6284, 0.8738, 0.0416], ["Si", 0.88, 0.6268, 0.039], ["Si", 0.9795, 0.2618, 0.9953], ["Si", 0.2884, 0.9838, 0.9997], ["Si", 0.0271, 0.733, 0.9944], ["Si", 0.2357, 0.5207, 0.9972], ["Si", 0.5222, 0.2305, 0.0038], ["Si", 0.7297, 0.0236, 0.9996], ["Si", 0.4884, 0.7683, 0.997], ["Si", 0.7728, 0.4717, 0.001], ["Ga", 0.785, 0.6647, 0.6018], ["Ga", 0.1262, 0.4389, 0.7561], ["O", 0.4238, 0.1841, 0.7158], ["Ga", 0.0163, 0.7014, 0.7977], ["O", 0.9969, 0.4167, 0.7126], ["O", 0.7523, 0.5619, 0.5524], ["Ga", 0.7843, 0.7521, 0.742], ["O", 0.2598, 0.9989, 0.5352], ["Ga", 0.7338, 0.974, 0.5696], ["Ga", 0.0906, 0.6266, 0.5144], ["Ga", 0.2538, 0.932, 0.7631], ["O", 0.0901, 0.9597, 0.7868], ["O", 0.5443, 0.7192, 0.9532], ["O", 0.98, 0.151, 0.8416], ["O", 0.3586, 0.2949, 0.6454], ["O", 0.4494, 0.8749, 0.5393], ["O", 0.4309, 0.4799, 0.4733], ["O", 0.4949, 0.0631, 0.4762], ["Ga", 0.4654, 0.5364, 0.8306], ["Ga", 0.1731, 0.0712, 0.5794], ["Ga", 0.0122, 0.978, 0.8419], ["O", 0.951, 0.7753, 0.7499], ["Ga", 0.4724, 0.2711, 0.6024], ["Ga", 0.3392, 0.792, 0.8535], ["O", 0.6856, 0.8152, 0.5844], ["O", 0.7455, 0.2045, 0.4755], ["Ga", 0.396, 0.3467, 0.509], ["Ga", 0.7346, 0.4563, 0.904], ["O", 0.03, 0.4751, 0.5455], ["Ga", 0.5023, 0.2414, 0.9074], ["Ga", 0.2397, 0.5457, 0.9009], ["Ga", 0.7438, 0.6009, 0.8199], ["O", 0.7284, 0.5939, 0.7382], ["Ga", 0.0023, 0.2416, 0.7018], ["Ga", 0.5682, 0.5486, 0.7399], ["O", 0.297, 0.7944, 0.7979], ["O", 0.1269, 0.4409, 0.6279], ["O", 0.8831, 0.383, 0.4463], ["Ga", 0.2884, 0.6524, 0.7574], ["O", 0.2234, 0.0101, 0.7105], ["O", 0.2539, 0.3164, 0.7874], ["Ga", 0.0405, 0.1927, 0.8947], ["Ga", 0.1476, 0.9433, 0.6602], ["O", 0.0703, 0.5617, 0.889], ["Ga", 0.5685, 0.2487, 0.6931], ["Ga", 0.3726, 0.2074, 0.77], ["Ga", 0.7255, 0.9009, 0.8233], ["O", 0.6063, 0.2189, 0.6361], ["O", 0.4299, 0.5694, 0.775], ["O", 0.2834, 0.7769, 0.719], ["O", 0.2648, 0.0601, 0.957], ["O", 0.0499, 0.5641, 0.4642], ["O", 0.1693, 0.26, 0.6931], ["O", 0.3376, 0.4633, 0.86], ["Ga", 0.7763, 0.2049, 0.6242], ["O", 0.2883, 0.2645, 0.4762], ["O", 0.6378, 0.8663, 0.8765], ["O", 0.4668, 0.2834, 0.9601], ["Ga", 0.2484, 0.4101, 0.6684], ["O", 0.986, 0.9644, 0.6869], ["O", 0.6035, 0.0046, 0.8013], ["O", 0.8519, 0.3784, 0.8737], ["O", 0.3852, 0.9474, 0.8712], ["O", 0.2624, 0.0524, 0.6314], ["O", 0.1216, 0.3333, 0.8766], ["Ga", 0.5946, 0.7203, 0.8994], ["Ga", 0.062, 0.789, 0.5935], ["O", 0.708, 0.6089, 0.8781], ["Ga", 0.8582, 0.9089, 0.6539], ["O", 0.6494, 0.6321, 0.6359], ["O", 0.8784, 0.3711, 0.9881], ["O", 0.8125, 0.9641, 0.7696], ["O", 0.2198, 0.7379, 0.4805], ["O", 0.1447, 0.5951, 0.7843], ["Ga", 0.4771, 0.0621, 0.8356], ["O", 0.1747, 0.7798, 0.6418], ["O", 0.3454, 0.0536, 0.7926], ["O", 0.1266, 0.1203, 0.4423], ["O", 0.7829, 0.7675, 0.478], ["O", 0.2855, 0.4827, 0.9508], ["O", 0.5965, 0.3646, 0.882], ["Ga", 0.3295, 0.5783, 0.5785], ["O", 0.776, 0.9799, 0.9535], ["O", 0.402, 0.2089, 0.5541], ["O", 0.4688, 0.6803, 0.8608], ["O", 0.694, 0.162, 0.7139], ["O", 0.3836, 0.8729, 0.987], ["O", 0.5733, 0.3571, 0.5229], ["Ga", 0.9297, 0.2376, 0.7965], ["O", 0.9065, 0.2725, 0.6539], ["O", 0.0169, 0.3796, 0.7981], ["O", 0.2926, 0.4341, 0.5516], ["O", 0.2163, 0.6976, 0.5594], ["Ga", 0.5971, 0.7639, 0.6689], ["O", 0.7916, 0.2878, 0.5701], ["O", 0.0261, 0.8022, 0.8464], ["O", 0.2398, 0.7219, 0.8949], ["O", 0.9601, 0.1519, 0.7469], ["Ga", 0.2781, 0.0451, 0.9012], ["O", 0.8397, 0.9701, 0.86], ["Ga", 0.6411, 0.3145, 0.8275], ["O", 0.7591, 0.2331, 0.7984], ["O", 0.6247, 0.1279, 0.989], ["O", 0.5537, 0.4194, 0.6992], ["Ga", 0.2867, 0.8341, 0.5233], ["O", 0.6198, 0.6186, 0.4473], ["O", 0.6134, 0.0875, 0.554], ["Ga", 0.2623, 0.3134, 0.8458], ["Ga", 0.4415, 0.052, 0.531], ["Ga", 0.3255, 0.7276, 0.6655], ["Ga", 0.5234, 0.5206, 0.6519], ["O", 0.6209, 0.48, 0.808], ["Ga", 0.9901, 0.454, 0.8521], ["Ga", 0.7044, 0.0969, 0.7649], ["O", 0.5344, 0.431, 0.6021], ["Ga", 0.9698, 0.9664, 0.746], ["Ga", 0.6837, 0.2233, 0.5268], ["O", 0.9091, 0.5852, 0.8202], ["O", 0.4963, 0.6539, 0.6975], ["Ga", 0.5211, 0.7846, 0.5805], ["O", 0.9064, 0.7696, 0.6233], ["O", 0.4999, 0.2335, 0.8095], ["O", 0.7858, 0.0334, 0.6231], ["O", 0.0085, 0.2017, 0.95], ["O", 0.7083, 0.506, 0.9569], ["O", 0.0044, 0.9206, 0.4655], ["Ga", 0.2922, 0.1487, 0.6783], ["O", 0.9922, 0.746, 0.5398], ["O", 0.2462, 0.4992, 0.7178], ["Ga", 0.9009, 0.8578, 0.5038], ["O", 0.3524, 0.1938, 0.878], ["O", 0.1298, 0.6246, 0.9879], ["O", 0.858, 0.9861, 0.535], ["O", 0.4611, 0.8135, 0.636], ["Ga", 0.0636, 0.7319, 0.8976], ["O", 0.5909, 0.1107, 0.8845], ["O", 0.8746, 0.5152, 0.6183], ["O", 0.7338, 0.8387, 0.6916], ["O", 0.0636, 0.9566, 0.603], ["Ga", 0.9733, 0.4402, 0.6552], ["Ga", 0.5944, 0.5019, 0.5523], ["Ga", 0.8725, 0.4407, 0.5643], ["O", 0.7111, 0.7528, 0.7971], ["Ga", 0.7162, 0.9992, 0.9014], ["O", 0.1162, 0.0323, 0.887], ["O", 0.0999, 0.2152, 0.5711], ["O", 0.994, 0.7783, 0.9468], ["Ga", 0.1441, 0.3695, 0.572], ["O", 0.4809, 0.6317, 0.5575], ["O", 0.3498, 0.5694, 0.6377], ["O", 0.3689, 0.8786, 0.4466]]}, "structure_after_r2scan": {"lattice_angstrom": [[10.88, 0.0, 0.0], [0.0, 10.88, 0.0], [0.0, 0.0, 31.689]], "sites_fractional": [["Si", 0.0292, 0.0151, 0.4269], ["Si", 0.2278, 0.2279, 0.4303], ["Si", 0.9784, 0.4858, 0.4271], ["Si", 0.2642, 0.7744, 0.4306], ["Si", 0.4645, 0.9899, 0.433], ["Si", 0.7811, 0.2743, 0.432], ["Si", 0.5102, 0.523, 0.4333], ["Si", 0.7232, 0.7252, 0.433], ["Si", 0.1237, 0.3744, 0.3874], ["Si", 0.3702, 0.1264, 0.3857], ["Si", 0.1281, 0.8745, 0.3836], ["Si", 0.3731, 0.6281, 0.3887], ["Si", 0.6234, 0.3757, 0.3914], ["Si", 0.8776, 0.1259, 0.3883], ["Si", 0.6191, 0.8789, 0.3923], ["Si", 0.8656, 0.626, 0.3864], ["Si", 0.0005, 0.2491, 0.3436], ["Si", 0.2518, 0.0001, 0.3418], ["Si", 0.997, 0.7477, 0.3439], ["Si", 0.2497, 0.5007, 0.3449], ["Si", 0.5019, 0.2516, 0.3453], ["Si", 0.7477, 0.9995, 0.3463], ["Si", 0.4999, 0.7534, 0.3452], ["Si", 0.745, 0.497, 0.3441], ["Si", 0.125, 0.125, 0.3004], ["Si", 0.375, 0.375, 0.3004], ["Si", 0.125, 0.625, 0.3004], ["Si", 0.375, 0.875, 0.3004], ["Si", 0.625, 0.125, 0.3004], ["Si", 0.875, 0.375, 0.3004], ["Si", 0.625, 0.625, 0.3004], ["Si", 0.875, 0.875, 0.3004], ["Si", 0.0, 0.0, 0.2575], ["Si", 0.25, 0.25, 0.2575], ["Si", 0.0, 0.5, 0.2575], ["Si", 0.25, 0.75, 0.2575], ["Si", 0.5, 0.0, 0.2575], ["Si", 0.75, 0.25, 0.2575], ["Si", 0.5, 0.5, 0.2575], ["Si", 0.75, 0.75, 0.2575], ["Si", 0.125, 0.375, 0.2146], ["Si", 0.375, 0.125, 0.2146], ["Si", 0.125, 0.875, 0.2146], ["Si", 0.375, 0.625, 0.2146], ["Si", 0.625, 0.375, 0.2146], ["Si", 0.875, 0.125, 0.2146], ["Si", 0.625, 0.875, 0.2146], ["Si", 0.875, 0.625, 0.2146], ["Si", 0.0, 0.25, 0.1717], ["Si", 0.25, 0.0, 0.1717], ["Si", 0.0, 0.75, 0.1717], ["Si", 0.25, 0.5, 0.1717], ["Si", 0.5, 0.25, 0.1717], ["Si", 0.75, 0.0, 0.1717], ["Si", 0.5, 0.75, 0.1717], ["Si", 0.75, 0.5, 0.1717], ["Si", 0.125, 0.125, 0.1287], ["Si", 0.375, 0.375, 0.1287], ["Si", 0.125, 0.625, 0.1287], ["Si", 0.375, 0.875, 0.1287], ["Si", 0.625, 0.125, 0.1287], ["Si", 0.875, 0.375, 0.1287], ["Si", 0.625, 0.625, 0.1287], ["Si", 0.875, 0.875, 0.1287], ["Si", 0.0021, 0.9983, 0.084], ["Si", 0.2485, 0.2508, 0.0848], ["Si", 0.002, 0.4984, 0.0835], ["Si", 0.2505, 0.7502, 0.0844], ["Si", 0.5047, 0.9956, 0.0871], ["Si", 0.7524, 0.2477, 0.0867], ["Si", 0.4996, 0.5011, 0.0852], ["Si", 0.7525, 0.7485, 0.0839], ["Si", 0.1261, 0.3705, 0.038], ["Si", 0.3802, 0.1224, 0.0464], ["Si", 0.1286, 0.8772, 0.039], ["Si", 0.3776, 0.6253, 0.0406], ["Si", 0.6285, 0.3746, 0.0448], ["Si", 0.8758, 0.1249, 0.0419], ["Si", 0.6263, 0.8736, 0.0412], ["Si", 0.8785, 0.6269, 0.039], ["Si", 0.9752, 0.264, 0.9958], ["Si", 0.2857, 0.983, 0.0009], ["Si", 0.0259, 0.7321, 0.9951], ["Si", 0.2332, 0.5212, 0.9978], ["Si", 0.5208, 0.2296, 0.0048], ["Si", 0.727, 0.0251, 0.0004], ["Si", 0.4836, 0.7691, 0.9973], ["Si", 0.7713, 0.4736, 0.001], ["Ga", 0.7795, 0.661, 0.6002], ["Ga", 0.1179, 0.44, 0.7562], ["O", 0.4154, 0.1853, 0.7165], ["Ga", 0.0123, 0.7019, 0.7994], ["O", 0.99, 0.4165, 0.7121], ["O", 0.7448, 0.5566, 0.5512], ["Ga", 0.7781, 0.7536, 0.7441], ["O", 0.2497, 0.9981, 0.5353], ["Ga", 0.727, 0.971, 0.5695], ["Ga", 0.0825, 0.6269, 0.5136], ["Ga", 0.244, 0.939, 0.7659], ["O", 0.0808, 0.9657, 0.7876], ["O", 0.535, 0.7166, 0.953], ["O", 0.9616, 0.1501, 0.8439], ["O", 0.3529, 0.2925, 0.6458], ["O", 0.4398, 0.8741, 0.5395], ["O", 0.4371, 0.4855, 0.4761], ["O", 0.4882, 0.0646, 0.4767], ["Ga", 0.46, 0.5382, 0.8305], ["Ga", 0.1644, 0.0714, 0.5795], ["Ga", 0.0044, 0.9784, 0.8433], ["O", 0.9452, 0.7757, 0.7519], ["Ga", 0.4658, 0.2701, 0.6021], ["Ga", 0.3331, 0.7936, 0.8537], ["O", 0.6795, 0.8115, 0.5828], ["O", 0.7414, 0.2045, 0.4747], ["Ga", 0.3906, 0.3482, 0.5082], ["Ga", 0.7313, 0.4574, 0.9046], ["O", 0.0227, 0.4741, 0.5448], ["Ga", 0.5025, 0.2382, 0.9099], ["Ga", 0.2395, 0.549, 0.9025], ["Ga", 0.7381, 0.5966, 0.8171], ["O", 0.7263, 0.5904, 0.7447], ["Ga", 0.9929, 0.241, 0.7023], ["Ga", 0.5646, 0.5453, 0.7402], ["O", 0.2873, 0.7966, 0.7978], ["O", 0.1205, 0.4386, 0.6276], ["O", 0.8792, 0.3841, 0.4458], ["Ga", 0.2835, 0.6532, 0.7574], ["O", 0.2195, 0.0051, 0.7112], ["O", 0.2494, 0.3184, 0.7892], ["Ga", 0.0342, 0.1932, 0.8953], ["Ga", 0.1411, 0.9411, 0.6605], ["O", 0.0719, 0.5625, 0.8876], ["Ga", 0.5616, 0.2462, 0.6932], ["Ga", 0.3671, 0.2109, 0.7709], ["Ga", 0.7136, 0.8977, 0.8255], ["O", 0.5992, 0.2163, 0.6363], ["O", 0.4247, 0.5706, 0.7748], ["O", 0.2821, 0.7695, 0.7173], ["O", 0.2558, 0.0604, 0.9584], ["O", 0.0464, 0.5634, 0.4635], ["O", 0.1592, 0.2546, 0.6922], ["O", 0.3343, 0.4651, 0.8607], ["Ga", 0.7691, 0.2009, 0.6238], ["O", 0.2828, 0.271, 0.475], ["O", 0.6301, 0.865, 0.8786], ["O", 0.4602, 0.2823, 0.9615], ["Ga", 0.2403, 0.4049, 0.6684], ["O", 0.98, 0.9605, 0.6874], ["O", 0.5946, 0.0032, 0.803], ["O", 0.8476, 0.3807, 0.8733], ["O", 0.377, 0.9487, 0.8713], ["O", 0.2522, 0.0521, 0.632], ["O", 0.1155, 0.3313, 0.8756], ["Ga", 0.5891, 0.7161, 0.9], ["Ga", 0.0566, 0.7879, 0.5925], ["O", 0.6977, 0.6051, 0.876], ["Ga", 0.8537, 0.9046, 0.6538], ["O", 0.6461, 0.63, 0.6352], ["O", 0.8746, 0.3727, 0.9857], ["O", 0.8026, 0.9609, 0.7693], ["O", 0.2149, 0.7381, 0.48], ["O", 0.1388, 0.5959, 0.7833], ["Ga", 0.4694, 0.0654, 0.8374], ["O", 0.1691, 0.7794, 0.6411], ["O", 0.3382, 0.0575, 0.7936], ["O", 0.124, 0.124, 0.4412], ["O", 0.7817, 0.7713, 0.4767], ["O", 0.2843, 0.4812, 0.9513], ["O", 0.5967, 0.3593, 0.8838], ["Ga", 0.3229, 0.5779, 0.578], ["O", 0.7756, 0.9796, 0.9544], ["O", 0.3909, 0.2045, 0.5554], ["O", 0.4631, 0.6831, 0.8597], ["O", 0.6816, 0.1542, 0.7146], ["O", 0.3805, 0.8742, 0.9854], ["O", 0.5649, 0.3481, 0.5241], ["Ga", 0.9219, 0.2366, 0.7975], ["O", 0.8966, 0.2706, 0.6543], ["O", 0.0086, 0.3793, 0.7976], ["O", 0.287, 0.4329, 0.5514], ["O", 0.2082, 0.6966, 0.5593], ["Ga", 0.5936, 0.7617, 0.6683], ["O", 0.7857, 0.2822, 0.5697], ["O", 0.0289, 0.8034, 0.8472], ["O", 0.2377, 0.7242, 0.8962], ["O", 0.9511, 0.1511, 0.7475], ["Ga", 0.2736, 0.0453, 0.9032], ["O", 0.8337, 0.9614, 0.8608], ["Ga", 0.6362, 0.3125, 0.829], ["O", 0.751, 0.2316, 0.7981], ["O", 0.6228, 0.129, 0.9874], ["O", 0.5531, 0.4171, 0.6991], ["Ga", 0.2783, 0.8351, 0.5227], ["O", 0.6185, 0.6222, 0.4464], ["O", 0.6059, 0.084, 0.5541], ["Ga", 0.261, 0.314, 0.8477], ["Ga", 0.4335, 0.0515, 0.5312], ["Ga", 0.3191, 0.7253, 0.6639], ["Ga", 0.5203, 0.5186, 0.6517], ["O", 0.6118, 0.4751, 0.8086], ["Ga", 0.9875, 0.4534, 0.8527], ["Ga", 0.6949, 0.0937, 0.7661], ["O", 0.5292, 0.4294, 0.6017], ["Ga", 0.9606, 0.9656, 0.7466], ["Ga", 0.6788, 0.2167, 0.526], ["O", 0.9044, 0.5871, 0.8216], ["O", 0.499, 0.6494, 0.6975], ["Ga", 0.5147, 0.7827, 0.5796], ["O", 0.9007, 0.7664, 0.6221], ["O", 0.4949, 0.2333, 0.8102], ["O", 0.7788, 0.029, 0.6232], ["O", 0.0027, 0.2021, 0.9502], ["O", 0.7067, 0.5129, 0.9567], ["O", 0.0059, 0.9267, 0.4664], ["Ga", 0.2853, 0.1458, 0.6792], ["O", 0.9865, 0.7485, 0.5385], ["O", 0.2405, 0.4916, 0.7179], ["Ga", 0.8973, 0.8633, 0.5026], ["O", 0.3513, 0.1929, 0.8789], ["O", 0.1284, 0.6247, 0.9854], ["O", 0.8486, 0.9896, 0.534], ["O", 0.457, 0.8103, 0.6354], ["Ga", 0.0615, 0.7315, 0.8989], ["O", 0.5869, 0.1081, 0.8854], ["O", 0.8679, 0.5114, 0.6171], ["O", 0.7313, 0.8322, 0.6917], ["O", 0.0559, 0.955, 0.6028], ["Ga", 0.9661, 0.4374, 0.6546], ["Ga", 0.5859, 0.4982, 0.5505], ["Ga", 0.8649, 0.4357, 0.5634], ["O", 0.701, 0.7531, 0.7981], ["Ga", 0.7124, 0.996, 0.9031], ["O", 0.1142, 0.0378, 0.8856], ["O", 0.0907, 0.2157, 0.572], ["O", 0.9891, 0.7782, 0.9472], ["Ga", 0.1375, 0.3697, 0.5712], ["O", 0.4748, 0.6297, 0.5571], ["O", 0.3459, 0.5682, 0.6373], ["O", 0.3642, 0.8803, 0.4465]]}, "definitions": "The barrier for holes is the channel's valence edge less the insulator's, and that for electrons is the insulator's conduction edge less the channel's. By our own rule, the glass's valence edge passes over one filled level for every 20 anions, which in oxides usually puts it 0.2 to 0.7 eV under the highest, and with nitrogen can put it further. Its conduction edge passes over up to as many empty levels that are spread over fewer than ten atoms.", "notes_on_the_results": {"why_null": "Most of this design's stacks have no gap, so charge can cross their interfaces and pin the line-up. The mean barriers are left null, as are those of each stack with no gap."}, "run_times": ["r²SCAN and HSE06 on the channel's crystal in our DFT code (8 atoms): 26 s on 16 vCPUs (Intel Xeon).", "melt, quench and vibrations of the glass with PET-MAD, 6 runs (125 atoms): 2,142 to 2,286 s each on 4 vCPUs (AMD EPYC).", "r²SCAN relaxation of the glass in our DFT code, 6 runs (125 atoms): 135 to 645 s each on 16 vCPUs (AMD EPYC, Intel Xeon).", "levels of the glass in our DFT code, once with HSE06 and twice with dielectric-dependent PBE0, 6 runs (125 atoms): 434 to 827 s each on 16 vCPUs (AMD EPYC).", "melt and quench of the insulator on the channel with PET-MAD, 10 runs (239 atoms): 600 to 1,430 s each on 16 vCPUs (AMD EPYC, Intel Xeon).", "r²SCAN relaxation of the stack in our DFT code, 10 runs (239 atoms): 125 to 309 s each on 16 vCPUs (AMD EPYC, Intel Xeon)."]}